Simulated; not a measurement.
{"formula": "Zn4Se3S", "space_group": "R3m", "property": "Seebeck coefficient against doping and temperature", "of": {"carriers": "holes"}, "method": {"name": "Boltzmann equation at a constant relaxation time, on r²SCAN's bands with spin–orbit coupling", "program": "The DFT code and BoltzTraP2 26.3.1", "known_error": "In our only tests with gaps over 1 eV in r²SCAN, on three oxides and TiCoSb, whose gaps reach 2.2 eV, it fell short of all 14 measured coefficients, typically by a third. Our checks add no k-points between the lines that a note describes, so a value can occasionally be off by several times what they show, above all where many bands cross near an edge, as in a supercell."}, "notes": ["Each mass is that of one parabolic band with as many holes and the same conductivity or Seebeck coefficient.", "The values without an axis are for grains of all orientations side by side.", "While one sign of carrier conducts, the coefficient depends on how the relaxation time changes with energy, and not on its length. The second set of values has scattering in proportion to the density of states, which in doped crystals missed measurements by more, nearly always falling short, and sometimes had the wrong sign.", "The highest power factor is sought among the dopings of 10¹⁷ to 10²¹ per cm³ that give the coefficient the carriers' own sign, and leave the Fermi level within 0.5 eV of the gap.", "Doping only moves the Fermi level in the static crystal's bands, which is crude at 10²¹ per cm³. Phonon drag and polarons are left out, and whether the crystal can be so doped or so heated isn't calculated.", "The remaining notes are on the crystal's structure and ground state.", "The gap in r²SCAN is typically 20 to 30% too narrow, by our tests."], "values": {"net_doping_per_cm3": [1e+18, 1e+19, 1e+20, 1e+21], "seebeck_coefficient_microvolt_per_K": {"300 K": [442, 254, 111, null], "600 K": [568, 372, 196, null], "900 K": [647, 450, null, null]}, "seebeck_coefficient_with_scattering_by_density_of_states_microvolt_per_K": {"300 K": [358, 171, 52, null], "600 K": [477, 283, 117, null], "900 K": [550, 354, 172, null]}, "seebeck_coefficient_by_axis_microvolt_per_K": {"a": {"300 K": [441, 253, 108, null], "600 K": [564, 368, 192, null], "900 K": [642, 444, null, null]}, "c": {"300 K": [462, 276, 148, null], "600 K": [609, 413, null, null], "900 K": [null, null, null, null]}}, "conductivity_over_relaxation_time_1e18_per_ohm_m_s": {"300 K": [0.044, 0.42, 3.2, 22], "600 K": [0.032, 0.32, 2.9, null], "900 K": [0.028, 0.27, null, null]}, "conductivity_over_relaxation_time_by_axis_1e18_per_ohm_m_s": {"a": {"300 K": [0.062, 0.59, 4.4, 29], "600 K": [0.044, 0.44, 3.9, null], "900 K": [0.037, 0.37, 3.5, null]}, "c": {"300 K": [0.0089, 0.085, 0.77, null], "600 K": [0.0084, 0.084, 0.84, null], "900 K": [null, null, null, null]}}, "undoped_seebeck_coefficient_microvolt_per_K": {"900 K": -728}, "undoped_seebeck_coefficient_with_scattering_by_density_of_states_microvolt_per_K": {"900 K": -1007}, "undoped_seebeck_coefficient_by_axis_microvolt_per_K": {"a": {"900 K": -629}, "c": {"900 K": -960}}, "undoped_conductivity_over_relaxation_time_1e18_per_ohm_m_s": {"900 K": 5.7e-05}, "undoped_conductivity_over_relaxation_time_by_axis_1e18_per_ohm_m_s": {"a": {"900 K": 6e-05}, "c": {"900 K": 5e-05}}, "undoped_carriers_of_each_sign_per_cm3": {"900 K": 310000000000000.0}, "fermi_level_below_the_valence_band_top_eV": {"300 K": [-0.07, 0.0, 0.09, 0.31], "600 K": [-0.21, -0.09, 0.05, 0.3], "900 K": [-0.37, -0.19, 0.0, 0.27]}, "conductivity_mass_in_electron_masses": {"300 K": [0.63, 0.67, 0.88, 1.3], "600 K": [0.87, 0.89, 0.98, null], "900 K": [1.0, 1.0, null, null]}, "seebeck_mass_in_electron_masses": {"300 K": [0.67, 0.7, 0.88, null], "600 K": [0.89, 0.9, 1.0, null], "900 K": [null, null, null, null]}, "highest_power_factor_over_relaxation_time_1e10_W_per_m_K2_s": {"300 K": null, "600 K": null, "900 K": null}, "doping_at_that_power_factor_per_cm3": {"300 K": null, "600 K": null, "900 K": null}, "seebeck_coefficient_at_that_power_factor_microvolt_per_K": {"300 K": null, "600 K": null, "900 K": null}, "with_a_coefficient_of_at_least_100_microvolt_per_K": {"highest_power_factor_over_relaxation_time_1e10_W_per_m_K2_s": {"300 K": null, "600 K": null}, "doping_at_that_power_factor_per_cm3": {"300 K": null, "600 K": null}, "seebeck_coefficient_at_that_power_factor_microvolt_per_K": {"300 K": null, "600 K": null}}, "gap_of_these_bands_eV": 1.79}, "structure": {"cell": {"a": 3.957, "c": 38.791}, "sites": [["Zn", "3a", 0, 0, 0], ["Zn", "3a", 0, 0, 0.2482], ["Zn", "3a", 0, 0, 0.4966], ["Zn", "3a", 0, 0, 0.7448], ["Se", "3a", 0, 0, 0.3114], ["Se", "3a", 0, 0, 0.5598], ["Se", "3a", 0, 0, 0.8081], ["S", "3a", 0, 0, 0.0602]], "relaxed_in": "r²SCAN", "starting_structure": "a calculated one from the Alexandria database"}, "ground_state": {"method": "r²SCAN", "program": "dft", "energy_above_hull_meV_per_atom": 9, "magnetic_order": "none"}, "notes_on_the_results": {"notes": ["The bands have a gap of 1.79 eV, against a gap of 1.91 eV without spin–orbit coupling.", "The sums count the calculated bands' states within 1.2 eV of the band edges, with BoltzTraP2's limit on the Fermi function's argument (fd._FD_XMAX) set to 60. For the second set, our script finds the mean squared velocity at each energy in bins of 0.005 meV, on up to eight randomly shifted k-meshes.", "BoltzTraP2 interpolated the bands from 660 k-points that symmetry leaves distinct, and misses further points near the edges by about 1 meV. The crystal's lattice planes lie up to 12.9 Å apart, so each k-point near a band edge was put on a line of 16 across the zone, at right angles to those planes. As a check, the sums were repeated with lines of half as many, and with a Fourier series that is smoother from one line to the next, each time with other random shifts. That changes the given tables of Seebeck coefficients and conductivities by 5% or less, with a coefficient's size taken as at least 86 μV/K and at most 500. Any that it changes by over 5%, or doesn't give, is null, as is an axis's coefficient wherever its conductivity is. So is any mass or power factor that rests on one, or itself changes by over 10%, or whose best doping isn't settled.", "The undoped values hang on the gap, and the coefficient above all on the assumption that electrons and holes have the same relaxation time. At 900 K they hold only for a perfect crystal, since a real one's defects can outnumber so few carriers. At 300 and 600 K so few carriers cross the gap that they aren't given."]}, "run_times": {"this_property": ["r²SCAN+SOC single point with band energies, 4 runs (8 atoms, 64 k-points): from 14 s (bands at 18 k-points) to 19 s (bands at 50 k-points) on 16 vCPUs (AMD EPYC), summing to 64 s.", "r²SCAN+SOC single point with band energies, 3 runs (8 atoms, 64 k-points, bands at 186 k-points): 4.6 to 8.4 min each on 4 vCPUs (Intel Xeon), summing to 20 min.", "BoltzTraP2, band interpolation and Boltzmann transport, 3 runs (8 atoms, 18 bands): from 48 s (344 irreducible k-points) to 57 s (660 irreducible k-points) on 4 vCPUs (Intel Xeon), summing to 2.6 min.", "Together these used 1.8 vCPU-hours."]}}